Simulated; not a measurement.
{"formula": "CuGa3P2Se2", "space_group": "P-4m2", "property": "electric field gradients and quadrupole couplings", "method": {"name": "r²SCAN", "program": "dft", "known_error": "In our tests on 74 crystals, 83 quadrupole couplings of various elements lay typically 10% from the measured ones, and within 25% four times in five, though small ones can be far off."}, "notes": ["The gradients are for atoms at rest. Vzz is the tensor's principal value of largest size. A coupling is the size of eQVzz/h, for the isotope's tabulated quadrupole moment Q (Stone, IAEA, INDC(NDS)-0833, 2021). A site's number counts its element's sites in the structure's order.", "The remaining notes are on the crystal's structure and ground state.", "r²SCAN puts Cu's and Ag's filled d levels too high, so such a compound's gap is typically 0.6 to 1.1 eV too narrow, and can close."], "values": {"sites": {"Cu": {"Vzz_1e21_V_per_m2": -1.99, "asymmetry": 0.0, "Vzz_axis": "along c", "isotope": "63Cu", "quadrupole_coupling_size_MHz": 10.6, "highest_NQR_line_MHz": 5.29}, "Ga1": {"Vzz_1e21_V_per_m2": 0.36, "asymmetry": 0.0, "isotope": "69Ga", "quadrupole_coupling_size_MHz": 1.48, "highest_NQR_line_MHz": 0.742}, "Ga2": {"Vzz_1e21_V_per_m2": -3.51, "asymmetry": 0.7, "isotope": "69Ga", "quadrupole_coupling_size_MHz": 14.5, "highest_NQR_line_MHz": 7.81}, "P": {"Vzz_1e21_V_per_m2": -0.167, "asymmetry": 0.76}, "Se": {"Vzz_1e21_V_per_m2": -20.2, "asymmetry": 0.57}}}, "structure": {"cell": {"a": 3.884, "c": 11.142}, "sites": [["Cu", "1a", 0, 0, 0], ["Ga", "1d", 0, 0, 0.5], ["Ga", "2f", 0.5, 0.5, 0.2578], ["P", "2g", 0, 0.5, 0.3783], ["Se", "2g", 0, 0.5, 0.8745]], "relaxed_in": "r²SCAN", "starting_structure": "a calculated one, made by putting other elements into a structure from the Materials Project or the Crystallography Open Database and relaxing it with the learned potential PET-OMat"}, "ground_state": {"method": "r²SCAN", "program": "dft", "energy_above_hull_meV_per_atom": 8, "magnetic_order": "none"}, "notes_on_the_results": {"notes": ["By Löwdin's projections, Cu's d orbitals hold 9.83 electrons, and dxy + dx²−y² − (dxz + dyz)/2 − dz² is −0.02, with z along the axis of Vzz. These counts move charge from anions to cations, so they compare only between sites with like neighbours, and to about 0.03 electron. A positive imbalance makes Vzz more positive, but uneven p orbitals, which aren't counted, often outweigh it."]}, "run_times": {"this_property": ["r²SCAN single point with electric field gradients (8 atoms, 256 k-points): 8 s on 4 vCPUs (AMD EPYC).", "r²SCAN single point (8 atoms, 256 k-points): 9 s on 4 vCPUs (AMD EPYC).", "Together these used 68 vCPU-seconds."]}}